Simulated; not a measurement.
{"material": "amorphous Al₅₆Ti₃₈Si₆ oxide", "family": "amorphous high-κ oxides", "design": {"base": "Al", "second": "Ti", "second_percent": 38, "third": "Si", "third_percent": 6, "fourth": null, "fourth_percent": 0, "nitrogen": 0}, "nominal_atomic_percent": {"Al": 20.59, "O": 63.24, "Si": 2.21, "Ti": 13.97}, "method": "One cell of this glass, which learned potentials quenched from the melt and DFT then relaxed. One cell's values scatter about the glass's. Springs kept the hot anions from pairing. So fast a quench leaves more disorder than a real glass has, and the composition may really crystallise or unmix. VASP then calculated the cells in r²SCAN+rVV10 at one k-point, without spin. A cell counts as relaxed if no force is over 0.15 eV/Å. A learned potential proposes how the ions follow a strain or a field, and directions in which it slides are pinned. That can leave one cell's modulus a fifth too high. The moduli are Voigt's averages, an upper bound. Neighbours are counted within 1.32 times the cation's usual distance to its three nearest anions, and their means are over the cations. The mean bond length averages each kind of bond's median. The formation energy is from the elements' crystals and molecules, whose runs had their own cutoff and k-meshes, with no correction. The electrons' responses are plain r²SCAN's. The spectrum is of independent electrons on a finer mesh, with the empty bands raised by HSE06's shift. Tauc's line is fitted where α is 30,000 to 200,000 per cm, and no gap is given where it ends well below the cells' lowest transitions. The index is at 633 nm, from ε∞ in a finite field, with that spectrum's dispersion.", "check_against_measurements": {"summary": "Against measurements on dense films and bulk glasses of oxides and oxynitrides, this method's mean error, and its root-mean-square error in a change, were: density 1% low and 5% (45 cases); Young's modulus 18% low and 21% (29 cases); index 1% high and 3% (34 cases); dielectric constant κ 3% low and 37% (76 cases); Tauc gap 13% low and 23% (31 cases, and 1 with no value). Over amorphous materials of all sorts, they were 1% high and 2% for 50 bond lengths, and 1% high and 13% for 53 coordination numbers. No formation energy or thermal conductivity was compared.", "properties": {"density": {"bar": "met", "least_change_taken_as_resolved": "12%"}, "Young's modulus": {"bar": "missed, with an error in a change of 21% (23% among films), against a bar of 11% and 64% for predicting no change", "least_change_taken_as_resolved": "26%"}, "refractive index": {"bar": "missed, with an error in a change of 4.1% among films, against a bar of 3.5% and 19% for predicting no change", "least_change_taken_as_resolved": "7%"}, "dielectric constant κ": {"bar": "missed, with an error in a change of 37% (45% among films), against a bar of 15% and 90% for predicting no change", "least_change_taken_as_resolved": "57%"}, "Tauc gap": {"bar": "missed, with an error in a change of 23%, against a bar of 9% and 39% for predicting no change", "least_change_taken_as_resolved": "26%"}, "mean bond length": {"bar": "missed, with an error in a change of 2.7% among films, against a bar of 2% and 22% for predicting no change", "least_change_taken_as_resolved": "4%"}, "mean coordination number": {"bar": "missed, with an error in a change of 13% (15% among films), against a bar of 10% and 69% for predicting no change", "least_change_taken_as_resolved": "17%"}}}, "atoms_in_the_cell": {"Al": 20, "O": 62, "Si": 2, "Ti": 14}, "density_g_per_cm3": 3.444, "youngs_modulus_gpa": 127.29, "mean_coordination": 4.889, "mean_bond_length_angstrom": 1.847, "formation_energy_ev_per_atom": -3.228, "bulk_modulus_gpa": 110.628, "shear_modulus_gpa": 48.65, "failures": [], "structure_from_the_learned_potential": {"cubic_cell_side_angstrom": 10.298, "positions_angstrom": {"Al": [[8.205, 3.652, 2.052], [8.99, 9.828, 9.054], [2.289, 5.869, 4.878], [5.991, 9.753, 0.402], [9.377, 1.161, 6.916], [4.813, 10.103, 5.369], [3.308, 1.06, 9.27], [3.214, 6.045, 10.149], [8.806, 9.539, 4.32], [7.692, 1.742, 4.513], [10.185, 5.146, 6.909], [0.598, 7.83, 5.112], [6.213, 8.442, 3.121], [8.762, 2.873, 9.349], [6.529, 6.629, 9.997], [0.708, 2.097, 0.723], [5.578, 2.098, 2.345], [1.128, 9.836, 0.794], [1.884, 10.292, 3.974], [8.293, 0.726, 1.442]], "O": [[1.998, 0.441, 5.986], [5.741, 4.536, 4.455], [6.986, 3.521, 9.252], [8.541, 5.328, 6.176], [8.136, 8.731, 7.958], [1.677, 1.787, 3.983], [5.159, 9.011, 1.859], [2.225, 7.467, 4.052], [8.747, 2.495, 0.826], [0.33, 9.443, 4.254], [6.553, 6.684, 6.034], [2.691, 9.875, 8.33], [2.936, 4.413, 9.377], [0.66, 6.046, 5.535], [7.187, 3.073, 6.009], [3.115, 6.94, 1.424], [6.45, 0.983, 1.354], [1.182, 5.951, 0.102], [4.772, 1.313, 6.282], [2.063, 9.461, 2.21], [7.896, 9.8, 0.177], [7.997, 8.417, 2.937], [1.728, 4.911, 3.495], [0.087, 2.384, 6.167], [8.425, 3.239, 3.767], [3.259, 7.323, 8.958], [3.282, 3.359, 5.113], [5.256, 3.938, 7.387], [9.85, 6.629, 7.938], [3.573, 9.74, 4.183], [4.607, 8.776, 6.691], [9.073, 4.035, 8.057], [5.953, 1.859, 4.089], [5.033, 7.109, 3.593], [5.024, 5.513, 10.089], [1.484, 8.263, 6.575], [9.337, 4.907, 1.646], [7.126, 6.067, 8.377], [5.849, 8.196, 9.591], [0.046, 7.027, 2.35], [2.515, 2.198, 7.976], [1.988, 0.955, 0.153], [1.344, 3.38, 1.706], [0.498, 3.019, 9.507], [4.643, 10.227, 9.621], [3.847, 2.062, 2.366], [7.798, 5.779, 3.438], [8.385, 0.535, 5.638], [8.534, 6.922, 0.112], [8.647, 1.298, 8.544], [6.158, 9.192, 4.702], [6.436, 3.684, 1.95], [3.739, 6.074, 5.832], [0.202, 8.851, 9.904], [8.323, 0.636, 3.221], [9.039, 8.026, 5.434], [0.103, 10.221, 7.696], [3.991, 4.622, 2.44], [10.132, 0.616, 1.261], [4.389, 2.366, 9.892], [6.582, 6.543, 1.5], [1.39, 4.295, 7.258]], "Si": [[1.799, 3.541, 8.613], [1.564, 9.697, 7.189]], "Ti": [[5.021, 3.817, 9.25], [8.521, 6.833, 2.073], [4.302, 8.666, 8.556], [5.537, 5.296, 2.675], [4.982, 7.279, 5.532], [0.807, 5.38, 1.944], [10.179, 7.031, 9.66], [1.851, 2.297, 5.95], [7.575, 4.631, 4.765], [3.354, 8.171, 2.672], [2.676, 3.155, 3.078], [5.131, 2.948, 5.694], [7.276, 4.42, 7.612], [8.155, 7.327, 6.918]]}}, "structure_relaxed_by_dft": {"cubic_cell_side_angstrom": 10.287, "positions_angstrom": {"Al": [[8.222, 3.656, 2.041], [8.979, 9.823, 9.047], [2.267, 5.838, 4.88], [5.99, 9.743, 0.407], [9.376, 1.175, 6.915], [4.79, 10.102, 5.383], [3.294, 1.064, 9.266], [3.206, 6.027, 10.125], [8.8, 9.512, 4.324], [7.682, 1.712, 4.501], [10.156, 5.157, 6.91], [0.584, 7.817, 5.121], [6.206, 8.479, 3.156], [8.763, 2.882, 9.337], [6.522, 6.618, 9.973], [0.659, 2.098, 0.728], [5.566, 2.112, 2.327], [1.13, 9.83, 0.791], [1.887, 10.266, 3.955], [8.285, 0.711, 1.447]], "O": [[2.007, 0.422, 5.975], [5.779, 4.557, 4.483], [6.997, 3.529, 9.256], [8.49, 5.343, 6.174], [8.099, 8.751, 7.953], [1.682, 1.773, 3.97], [5.159, 8.98, 1.857], [2.239, 7.443, 4.059], [8.776, 2.488, 0.827], [0.337, 9.414, 4.242], [6.499, 6.799, 6.065], [2.679, 9.865, 8.339], [2.943, 4.381, 9.393], [0.627, 6.029, 5.51], [7.203, 3.052, 5.996], [3.109, 6.878, 1.435], [6.446, 0.988, 1.354], [1.182, 5.934, 0.064], [4.744, 1.328, 6.28], [2.074, 9.434, 2.197], [7.887, 9.783, 0.181], [7.981, 8.37, 2.96], [1.717, 4.903, 3.48], [0.11, 2.398, 6.177], [8.453, 3.191, 3.742], [3.247, 7.316, 8.946], [3.288, 3.357, 5.094], [5.273, 3.93, 7.374], [9.816, 6.637, 7.932], [3.575, 9.712, 4.174], [4.559, 8.787, 6.683], [9.064, 4.032, 8.031], [5.946, 1.898, 4.079], [5.053, 7.116, 3.599], [5.014, 5.518, 10.052], [1.476, 8.236, 6.581], [9.341, 4.918, 1.619], [7.116, 6.057, 8.356], [5.839, 8.189, 9.586], [0.057, 7.05, 2.274], [2.508, 2.2, 7.959], [1.964, 0.975, 0.153], [1.344, 3.38, 1.688], [0.485, 3.02, 9.493], [4.633, 10.22, 9.625], [3.836, 2.039, 2.343], [7.816, 5.739, 3.43], [8.404, 0.536, 5.633], [8.508, 6.928, 0.093], [8.645, 1.303, 8.544], [6.165, 9.258, 4.709], [6.45, 3.683, 1.951], [3.717, 6.021, 5.84], [0.2, 8.852, 9.886], [8.291, 0.597, 3.217], [9.029, 8.021, 5.444], [0.096, 10.205, 7.682], [4.014, 4.592, 2.488], [10.119, 0.595, 1.29], [4.408, 2.351, 9.875], [6.59, 6.489, 1.486], [1.384, 4.347, 7.279]], "Si": [[1.791, 3.543, 8.604], [1.561, 9.678, 7.188]], "Ti": [[5.022, 3.811, 9.24], [8.499, 6.808, 2.051], [4.295, 8.662, 8.561], [5.56, 5.296, 2.701], [4.906, 7.282, 5.536], [0.83, 5.406, 1.922], [10.164, 7.032, 9.649], [1.867, 2.273, 5.922], [7.62, 4.572, 4.75], [3.361, 8.145, 2.667], [2.669, 3.149, 3.039], [5.118, 2.957, 5.671], [7.261, 4.408, 7.6], [8.11, 7.346, 6.922]]}}, "run_times": ["melt and quench on the learned potential PET-MAD-S 1.6 (with VASP's single points, to correct its pressure), 6 runs (98 to 103 atoms): 8,759 to 9,014 s each on 4 vCPUs (AMD EPYC).", "r²SCAN+rVV10 relaxation in VASP, 6 runs (98 to 103 atoms): 699 to 3,968 s each on 16 vCPUs (AMD EPYC, Intel Xeon).", "r²SCAN response to a field in VASP, 4 runs (98 atoms): 672 to 1,204 s each on 16 vCPUs (AMD EPYC, Intel Xeon).", "r²SCAN+rVV10 force constants in VASP, 4 runs (98 atoms): 483 to 634 s each on 16 vCPUs (AMD EPYC, Intel Xeon).", "r²SCAN+rVV10 elastic constants in VASP, 6 runs (98 to 103 atoms): 1,210 to 3,445 s each on 16 vCPUs (AMD EPYC).", "HSE06 levels in VASP, 4 runs (98 atoms): 116 to 221 s each on 16 vCPUs (AMD EPYC, Intel Xeon).", "r²SCAN optical spectrum in VASP, 4 runs (98 atoms): 561 to 776 s each on 16 vCPUs (AMD EPYC, Intel Xeon)."]}